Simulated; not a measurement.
{"formula": "C16H20CoO10", "space_group": "P-1", "property": "magnetic ordering temperature, exchange couplings and magnons", "method": {"name": "r²SCAN+rVV10 fit to collinear orders' energies, with a classical Monte Carlo", "program": "The DFT code and UppASD 6.0.2", "known_error": "On insulators in our tests, it came within a quarter of the measured ordering temperature for 8 of 17, and was mostly too high."}, "notes": ["These values belong to the calculated collinear order, which may well not be the real one, and another order would have others.", "The couplings are from the energies of collinear orders, with the relaxed crystal held. 14 runs were made, in cells of up to 94 atoms. The k-meshes have 12 to 25 points.", "The model leaves out anisotropy, which can hold a collinear order against a small gain.", "The Curie–Weiss temperature is much rougher than an ordering temperature, and can have the wrong sign where couplings compete.", "A coupling's neighbours are the number of such pairs that an atom of its first site has, on average.", "With the same couplings, quantum spins S would have mean-field and Curie–Weiss temperatures (S + 1)/S times as large as these classical ones.", "The remaining notes are on the crystal's structure and ground state.", "Without a U, the gap in r²SCAN+rVV10 of a compound with moments on an open d shell can be several times too narrow.", "r²SCAN+rVV10 can choose the wrong magnetic order, or give one to a crystal that really has none."], "caution": "Some of these results are doubtful; see the notes after them.", "structure": {"cell": {"a": 4.84, "b": 5.475, "c": 15.139, "alpha": 86.7, "beta": 82.87, "gamma": 85.51}, "sites": [["Co", "1a", 0, 0, 0], ["H", "2i", 0.0603, 0.6721, 0.4033], ["H", "2i", 0.0851, 0.3072, 0.3026], ["H", "2i", 0.2561, 0.6297, 0.9418], ["H", "2i", 0.2272, 0.2783, 0.7182], ["H", "2i", 0.2418, 0.292, 0.8742], ["H", "2i", 0.2833, 0.6296, 0.5026], ["H", "2i", 0.3471, 0.4584, 0.2311], ["H", "2i", 0.442, 0.7095, 1.0144], ["H", "2i", 0.4682, 0.064, 0.8813], ["H", "2i", 0.4342, 0.4199, 0.3764], ["C", "2i", 0.0766, 0.1626, 0.6009], ["C", "2i", 0.0858, 0.9844, 0.5373], ["C", "2i", 0.0789, 0.2635, 0.1636], ["C", "2i", 0.2395, 0.1369, 0.6702], ["C", "2i", 0.2356, 0.29, 0.2428], ["C", "2i", 0.2672, 0.7761, 0.5484], ["C", "2i", 0.4208, 0.9282, 0.6788], ["C", "2i", 0.4322, 0.7465, 0.6176], ["O", "2i", 0.1375, 0.5972, 0.8412], ["O", "2i", 0.1791, 0.1054, 0.1084], ["O", "2i", 0.2536, 0.6776, 0.0039], ["O", "2i", 0.316, 0.1632, 0.9141], ["O", "2i", 0.4258, 0.0822, 0.2517]], "relaxed_in": "r²SCAN+rVV10", "starting_structure": "a measured one from the Crystallography Open Database"}, "values": {"curie_temperature_K": null, "mean_field_temperature_K": null, "curie_weiss_temperature_K": -2.4, "model_keeps_the_order": false, "magnon_bandwidth_meV": null, "mean_spins_with_what_they_induce_μB": {"Co": 3.0}, "chief_couplings": [{"pair": "Co–Co", "distance_Å": 4.84, "neighbours": 2, "J_meV": -0.04}, {"pair": "Co–Co", "distance_Å": 5.47, "neighbours": 2, "J_meV": 0.0}, {"pair": "Co–Co", "distance_Å": 7.02, "neighbours": 2, "J_meV": -0.27}]}, "ground_state": {"method": "r²SCAN+rVV10", "program": "dft", "energy_above_hull_meV_per_atom": 157, "magnetic_order": "ferromagnetic", "kind_of_order_is_decided_in_this_method": false}, "notes_on_the_results": {"notes": ["They are fitted to E = −Σ J e·e over pairs of unit vectors, so a positive J favours parallel spins. There are 4 couplings, out to 15.1 Å, which take in those of longer bonds. Of the couplings, 1 is too small to tell from none, and taken as none. The fit has no separate term for one bond within that reach. The fit misses the energies by 0.00 meV per spin, where those energies span 0.62 meV per spin. One of the orders lies 0.62 meV per spin below the calculated order.", "All of one atom's couplings add up to: Co −0.62 meV.", "Cooled in UppASD, the model ends in a spiral or canted state, 0.62 meV per spin below this order. In that state the Co–Co pairs at 4.84 Å that are parallel in this order have a mean cosine of −1.00, and the Co–Co pairs at 7.02 Å that are parallel in this order have a mean cosine of −1.00.", "In a classical Monte Carlo (UppASD) the cooled state orders at 0.76 K, against 2.4 K in mean field. Since that state isn't the collinear order that was calculated, neither of its temperatures is given as a value. In one direction its order has next to no stiffness, since its layers or chains are hardly coupled or since couplings cancel, and a lone layer or chain of such spins never quite orders. So the Monte Carlo's figure is only an estimate: the temperature at which the order spreads across the finite sample that was simulated, or across one of its layers. Whether and where the real crystal orders would depend on its anisotropy and on quantum fluctuations, which are left out.", "The remaining notes are on the crystal's structure and ground state.", "Its volume ends 6% smaller than in the measured structure from which it began. The calculation leaves out thermal and zero-point expansion.", "The magnetic order is undecided, since the lowest states are too close to rank with confidence.", "The gap depends on the order: in r²SCAN+rVV10 and on the same k-points, another state, with opposed spins and no net moment, has a gap that is 0.06 eV wider."]}, "run_times": {"this_property": ["r²SCAN+rVV10 single point, 14 runs (94 atoms, spin-polarised): from 23 s (12 k-points) to 55 s (16 k-points) on 16 vCPUs, summing to 7.9 min.", "UppASD, classical Heisenberg Monte Carlo temperature scan with the model's ground state (1 spin and 3 couplings per cell, supercells of some thousands of spins): 36 s on 16 vCPUs (AMD EPYC).", "Together these used 2.3 vCPU-hours."]}}